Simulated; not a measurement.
{"formula": "Y3Ru2Cu", "space_group": "P4/mmm", "property": "Bader charges", "method": {"name": "r²SCAN, with Bader's analysis of the density", "program": "our DFT code", "known_error": "In our tests on over 100 crystals, our DFT code's and VASP's mean charges of an element differed by 0.01 e in the median, and by about 0.3 e at most, in perchlorates, where our DFT code's match a calculation with all the electrons."}, "notes": ["A Bader charge is not an oxidation state: in a salt it's usually smaller, and in an alloy it also counts how the atoms share the space.", "Our own script averages the atoms' charges, and gives any maximum of the density on a bond between two like atoms of a non-metal or metalloid to those atoms.", "Electrons between the atoms, as in an electride, count as an atom's unless the density has a maximum there."], "values": {"mean_charges_e": {"Y": 1.5, "Ru": -1.67, "Cu": -1.16}, "mean_basin_volumes_Å3": {"Y": 15.1, "Ru": 25.7, "Cu": 23.4}}, "structure": {"cell": {"a": 3.398, "c": 10.407}, "sites": [["Y", "1a", 0, 0, 0], ["Y", "2g", 0, 0, 0.3237], ["Ru", "2h", 0.5, 0.5, 0.1683], ["Cu", "1d", 0.5, 0.5, 0.5]], "relaxed_in": "r²SCAN", "starting_structure": "a calculated one from the Open Quantum Materials Database"}, "ground_state": {"method": "r²SCAN", "program": "our DFT code", "energy_above_hull_meV_per_atom": 7, "magnetic_order": "none"}, "run_times": {"this_property": ["Our DFT code, r²SCAN single point with Bader charges (6 atoms, 726 k-points): 14 s on 4 vCPUs (AMD EPYC)."]}}